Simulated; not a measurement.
{"formula": "K4NaH5", "space_group": "R-3m", "property": "effective masses", "method": {"name": "r²SCAN without spin–orbit coupling or phonons, as the bare bands' conductivity masses, averaged over each edge's carriers at 300 K", "program": "The DFT code and BoltzTraP2 26.3.1", "known_error": "We have no test on bands as narrow as its holes', whose masses depend strongly on the functional, and whose real carriers often hop as small polarons, while in our tests the electrons' masses of 12 semiconductors were 8% off HSE06's."}, "notes": ["A carrier's mass is the harmonic mean over directions.", "The distance to the next band is the least at one k-point, among the states within 0.1 eV of the edge.", "Coordinates of k are in the reciprocal axes of the conventional cell.", "The remaining notes are on the crystal's structure and ground state.", "The gap in r²SCAN is typically 20 to 30% too narrow, by our tests."], "structure": {"cell": {"a": 3.875, "c": 47.878}, "sites": [["K", "6c", 0, 0, 0.2014], ["K", "6c", 0, 0, 0.3959], ["Na", "3a", 0, 0, 0], ["H", "3b", 0, 0, 0.5], ["H", "6c", 0, 0, 0.0973], ["H", "6c", 0, 0, 0.3056]], "relaxed_in": "r²SCAN", "starting_structure": "a calculated one from the Alexandria database"}, "values": {"electron_mass_mₑ": 0.54, "electron_masses_by_direction_mₑ": {"in the ab plane": 0.51, "along c": 0.6}, "electron_density_of_states_mass_mₑ": 1.4, "effective_density_of_conduction_states_at_300_K_per_cm3": 4.1e+19, "conduction_bottom_at": "zone-boundary point k = (0.5, 0, 0.5)", "distance_to_the_next_conduction_band_eV": 0.26, "hole_mass_mₑ": 8.9, "hole_masses_by_direction_mₑ": {"in the ab plane": 8.2, "along c": 11}, "hole_density_of_states_mass_mₑ": 14, "effective_density_of_valence_states_at_300_K_per_cm3": 1.4e+21, "valence_top_at": "zone-boundary point k = (0, 0.5, 1)", "distance_to_the_next_valence_band_eV": 0.01}, "ground_state": {"method": "r²SCAN", "program": "dft", "energy_above_hull_meV_per_atom": 22, "magnetic_order": "none"}, "run_times": {"this_property": ["r²SCAN single point with band energies (10 atoms, 49 k-points, bands at 32 k-points): 8 s on 4 vCPUs (Intel Xeon).", "r²SCAN single point with band energies, 5 runs (10 atoms, 49 k-points): from 6 s (bands at 253 k-points) to 14 s (bands at 320 k-points) on 16 vCPUs (Intel Xeon), summing to 46 s.", "BoltzTraP2, band interpolation and Boltzmann transport (10 atoms, 7 bands, 697 irreducible k-points): 17 s on 4 vCPUs (AMD EPYC).", "Together these used 14 vCPU-minutes."]}}